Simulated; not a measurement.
{"formula": "C12H8Cu2N4S3", "space_group": "P2/c", "property": "spin–orbit splittings at the band edges", "method": {"name": "r²SCAN with spin–orbit coupling", "program": "dft", "known_error": "In our tests on 11 semiconductors with no atom heavier than tellurium, r²SCAN's split-off energies were typically 5% under the measured ones (in Carrier and Wei, arXiv:cond-mat/0403409), while its gaps are usually too narrow, and its spin splittings have had only one test against measurement (Sakano et al., arXiv:1205.3005)."}, "notes": ["The bands, and so the gap, were made self-consistent with spin–orbit coupling, with no atom moved.", "The crystal has an inversion, which with time reversal keeps every level twofold, so no band's spins are split.", "Coordinates of k are in the reciprocal axes of the conventional cell.", "The remaining notes are on the crystal's structure and ground state.", "r²SCAN+rVV10 puts Cu's and Ag's filled d levels too high, so such a compound's gap is typically 0.6 to 1.1 eV too narrow, and can close."], "values": {"r²SCAN_gap_without_the_coupling_eV": 1.42, "r²SCAN_gap_with_the_coupling_eV": 1.42, "valence_top_at": "zone-boundary point k = (0, 0.5, 0)", "conduction_bottom_at": "zone-boundary point k = (0, 0.5, 0)", "valence_spin_splitting_meV": 0, "valence_spin_splitting_coefficient_α_eV_Å": 0, "conduction_spin_splitting_meV": 0, "conduction_spin_splitting_coefficient_α_eV_Å": 0}, "structure": {"cell": {"a": 8.961, "b": 5.658, "c": 14.464, "beta": 105.74}, "sites": [["Cu", "4g", 0.3716, 0.106, 0.0117], ["C", "4g", 0.0432, 0.1271, 0.653], ["C", "4g", 0.1043, 0.3404, 0.6955], ["C", "4g", 0.1296, 0.0052, 0.1061], ["C", "4g", 0.25, 0.4105, 0.6882], ["C", "4g", 0.3272, 0.2672, 0.6389], ["C", "4g", 0.3382, 0.4064, 0.4236], ["N", "4g", 0.2693, 0.0622, 0.5976], ["N", "4g", 0.3209, 0.4066, 0.954], ["H", "4g", 0.0702, 0.0649, 0.845], ["H", "4g", 0.0852, 0.1712, 0.072], ["H", "4g", 0.3029, 0.426, 0.2201], ["H", "4g", 0.4402, 0.3176, 0.6314], ["S", "2e", 0, 0.4669, 0.25], ["S", "4g", 0.3678, 0.1445, 0.3826]], "relaxed_in": "r²SCAN+rVV10", "starting_structure": "a measured one from the Crystallography Open Database"}, "ground_state": {"method": "r²SCAN+rVV10", "program": "dft", "energy_above_hull_meV_per_atom": 256, "magnetic_order": "none"}, "notes_on_the_results": {"notes": ["Without the coupling, neither edge is a threefold level that lies clear of the other bands, so no split-off energy is given.", "The remaining notes are on the crystal's structure and ground state.", "Its volume ends 7% smaller than in the measured structure from which it began. The calculation leaves out thermal and zero-point expansion."]}, "run_times": {"this_property": ["r²SCAN single point, 2 runs (58 atoms): 9 s (12 k-points) and 19 s (60 k-points) on 16 vCPUs (AMD EPYC).", "r²SCAN single point with band energies, 2 runs (58 atoms, 12 k-points): 12 s (bands at 11 k-points) and 19 s (bands at 44 k-points) on 16 vCPUs (AMD EPYC).", "r²SCAN+SOC single point with band energies (58 atoms, 12 k-points, with a search for the band edges over many further k-points): 25 s on 16 vCPUs (AMD EPYC).", "Together these used 22 vCPU-minutes."]}}